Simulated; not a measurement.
{"formula": "Ag2CdGeSe4", "space_group": "I-42m", "property": "spin–orbit splittings at the band edges", "method": {"name": "r²SCAN with spin–orbit coupling", "program": "dft", "known_error": "In our tests on 11 semiconductors with no atom heavier than tellurium, r²SCAN's split-off energies were typically 5% under the measured ones (in Carrier and Wei, arXiv:cond-mat/0403409), while its gaps are usually too narrow, and its spin splittings have had only one test against measurement (Sakano et al., arXiv:1205.3005)."}, "notes": ["The bands, and so the gap, were made self-consistent with spin–orbit coupling, with no atom moved.", "The remaining notes are on the crystal's structure and ground state.", "r²SCAN+rVV10 puts Cu's and Ag's filled d levels too high, so such a compound's gap is typically 0.6 to 1.1 eV too narrow, and can close."], "caution": "Some of these results are doubtful; see the notes after them.", "structure": {"cell": {"a": 5.858, "c": 12.118}, "sites": [["Ag", "4d", 0, 0.5, 0.25], ["Cd", "2a", 0, 0, 0], ["Ge", "2b", 0, 0, 0.5], ["Se", "8i", 0.2286, 0.2286, 0.3811]], "relaxed_in": "r²SCAN+rVV10", "starting_structure": "a calculated one, made by putting other elements into a structure from the Materials Project or the Crystallography Open Database and relaxing it with the learned potential PET-OMat"}, "values": {"r²SCAN_gap_without_the_coupling_eV": 0.31, "r²SCAN_gap_with_the_coupling_eV": 0.25, "valence_top_at": "Γ", "conduction_bottom_at": "Γ", "valence_spin_splitting_meV": 0, "valence_spin_splitting_coefficient_α_eV_Å": 0.14, "conduction_spin_splitting_meV": 1, "conduction_spin_splitting_coefficient_α_eV_Å": 0.27}, "ground_state": {"method": "r²SCAN+rVV10", "program": "dft", "energy_above_hull_meV_per_atom": 21, "magnetic_order": "none"}, "notes_on_the_results": {"notes": ["In so narrow a gap the coupling may have inverted the bands, which this calculation doesn't check.", "r²SCAN's gap with the coupling, 0.25 eV, is well under HSE06's with spin–orbit coupling, 0.78, which can make the spin splittings many times too large.", "Without the coupling, neither edge is a threefold level that lies clear of the other bands, so no split-off energy is given.", "Spins at the valence edge: the band's two branches lie within 1 meV of each other. Near Γ they part by 2αk, with a linear coefficient α of 0.14 eV Å across [0 0 1] and next to nothing along it. The two branches carry next to no spin.", "Spins at the conduction edge: the band's two branches lie 1.1 meV apart. Near Γ they part by 2αk, with a linear coefficient α of 0.27 eV Å across [0 0 1] and next to nothing along it. The spins turn the opposite way to k as k goes round the point, in Dresselhaus's pattern. Their component along any one axis makes up at most 50% of their squared length, with each direction of k weighted by its splitting squared."]}, "run_times": {"this_property": ["r²SCAN single point, 2 runs (8 atoms): 5 s (75 k-points) and 15 s (200 k-points) on 4 vCPUs (Intel Xeon).", "r²SCAN single point with band energies, 2 runs (8 atoms, 147 k-points): 10 s (bands at 3 k-points) and 23 s (bands at 70 k-points) on 4 vCPUs.", "r²SCAN+SOC single point with band energies (8 atoms, 75 k-points, with a search for the band edges): 60 s on 16 vCPUs (AMD EPYC).", "Together these used 20 vCPU-minutes."]}}